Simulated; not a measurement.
{"formula": "Cu2MgSiS4", "space_group": "Pmn2_1", "property": "surface energy and band edges", "of": {"face": "(1 1 0)", "termination": "MgS, with CuS at 0.38 Å beneath it as cut"}, "method": {"name": "r²SCAN on a slab, with HSE06 for the band edges that are marked so", "program": "dft", "known_error": "In our tests on ten faces, ionisation energies were on average 0.4 eV off in HSE06 and 0.8 in r²SCAN, and up to 1.1 and 1.7 too low (MgO), and seven faces' affinities 0.3 and 0.4 eV off on average, and up to 0.9 and 1.2; the surface energy is untested."}, "notes": ["The cut breaks 6.6 Cu–S (2.31 to 2.32 Å) and 3.3 Mg–S (2.47 Å) bonds per nm², for the two new faces together.", "The slab is bare and stoichiometric. A learned potential (PET-OMat) chose its cut and starting positions, from which r²SCAN relaxed it, with its middle held. A reconstruction may have been missed.", "The remaining notes are on the crystal's structure and ground state.", "r²SCAN puts Cu's and Ag's filled d levels too high, so such a compound's gap is typically 0.6 to 1.1 eV too narrow, and can close."], "structure": {"cell": {"a": 7.543, "b": 6.405, "c": 6.17}, "sites": [["Cu", "4b", 0.2479, 0.1767, 0], ["Mg", "2a", 0, 0.3438, 0.4894], ["Si", "2a", 0, 0.6782, 0.9919], ["S", "2a", 0, 0.3589, 0.8887], ["S", "2a", 0, 0.6953, 0.3389], ["S", "4b", 0.2284, 0.8381, 0.8691]], "relaxed_in": "r²SCAN", "starting_structure": "a measured one from the Crystallography Open Database", "slab": {"atoms": 80, "thickness_A": 24.4, "surface_cell": {"a": 6.17, "b": 9.9, "gamma": 90.0}}}, "values": {"surface_energy_J_per_m2": 0.39, "ionisation_energy_eV": 5.04, "electron_affinity_eV": 2.83, "ionisation_energy_hse06_eV": 5.75, "electron_affinity_hse06_eV": 2.68, "gap_at_face_eV": 2.22, "tensile_surface_stress_averaged_over_directions_N_per_m": -0.2, "outer_atoms_move_out_from_slab_middle_A": {"S": 0.13, "Mg": -0.69}}, "ground_state": {"method": "r²SCAN", "program": "dft", "energy_above_hull_meV_per_atom": 2, "magnetic_order": "none"}, "run_times": {"this_property": ["The learned potential PET-OMat, first guess at the structure, which DFT may not use (16 atoms): 11 s on 4 vCPUs (AMD EPYC).", "The learned potential PET-OMat, screening and relaxations of candidate slabs, 3 runs (at most 128 atoms): from 83 s (1 face) to 5.2 min (15 faces) on 16 vCPUs, summing to 8.3 min.", "r²SCAN relaxation in a fixed cell, 6 runs (cell with vacuum): from 32 s (32 atoms, 9 k-points, 4 steps) to 5.2 min (96 atoms, 3 k-points, 5 steps) on 16 vCPUs, summing to 18 min.", "r²SCAN single point, 7 runs: from 15 s (16 atoms, 48 k-points) to 88 s (64 atoms, 2 k-points, cell with vacuum) on 4 vCPUs (AMD EPYC), summing to 4.9 min.", "r²SCAN single point, 5 runs (cell with vacuum): from 38 s (48 atoms, 12 k-points) to 6.6 min (96 atoms, 8 k-points) on 16 vCPUs, summing to 11 min.", "r²SCAN single point with band energies, 3 runs (cell with vacuum): from 87 s (48 atoms, 12 k-points, bands at 16 k-points) to 24 min (96 atoms, 8 k-points, bands at 14 k-points) on 16 vCPUs, summing to 31 min.", "r²SCAN single point with band energies (16 atoms, 36 k-points, bands at 1 k-point): 8 s on 4 vCPUs (AMD EPYC).", "HSE06 single point with band energies (16 atoms, 36 k-points, bands at 3 k-points): 67 s on 16 vCPUs (AMD EPYC).", "HSE06 single point, 2 runs (4 k-points, cell with vacuum): 2.3 min (32 atoms) and 13 min (48 atoms) on 16 vCPUs (AMD EPYC).", "HSE06 single point (64 atoms, 2 k-points, cell with vacuum): 7.4 min on 32 vCPUs (AMD EPYC).", "Together these used 27 vCPU-hours.", "These runs were for 3 cuts of its faces together."]}}